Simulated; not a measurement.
{"material": "Si₀.₆₈₇₅Ge₀.₂₈₁₂₅Sn₀.₀₃₁₂₅/Ge on Ge(001)", "family": "junctions of silicon, germanium and tin", "design": {"substrate": "Ge", "face": "001", "first": "Si0.6875Ge0.28125Sn0.03125", "second": "Ge"}, "junction": "Si₀.₆₈₇₅Ge₀.₂₈₁₂₅Sn₀.₀₃₁₂₅/Ge on Ge(001)", "substrate": "Ge", "face": "001", "method": "VASP. Each layer is strained to the substrate's lattice and relaxed in r²SCAN+rVV10. Its band edges are HSE06's, plus the shift that spin–orbit coupling gives the valence edge in r²SCAN. A superlattice of the two, relaxed in r²SCAN, lines them up. An alloy's conduction edge is the centre of its lowest unfolded valley. Its valence edge comes from the centre of its cell's three top levels, split again by the standard three-band formula, with its parents' calculated splitting under this strain and the cell's own strength of spin–orbit coupling.", "check_against_measurements": {"summary": "Against 19 measured junctions on (001), the barrier for holes missed by 0.10 eV on average, which passed narrowly. Most were measured by only one laboratory each, 17 have pure silicon as one side, and only three differ in tin, by up to 10%. The four barriers for electrons all join silicon to alloys with at most 35% germanium, so those in germanium-rich or tin alloys are unchecked, as are junctions of germanium with its tin alloys, the (110) face and the gaps.", "properties": {"barrier for holes": {"bar": "met", "least_change_taken_as_resolved": "0.2 eV"}, "barrier for electrons": {"bar": "missed, with only four measured junctions against the six needed, though those were 0.05 eV off on average", "least_change_taken_as_resolved": "0.2 eV"}}}, "limits": "The atoms are at rest and the interfaces abrupt. Each layer is taken as coherent and uniform, whether or not it could be grown so. This method's gaps are mostly too small, by up to about 0.3 eV in cubic III–V compounds, 0.5 in cubic II–VI ones and 0.9 in ZnO, so it can close a narrow gap that is really open. Against the centre of the top levels in cells of 256 atoms, in r²SCAN without spin–orbit coupling, an alloy's valence edge was mostly within 0.04 eV, but up to 0.12 too low in alloys of very unlike anions, whose highest, partly localised level lay up to 0.18 above it. The small cell also mixes the valleys, so the conduction edge can lie 0.3 eV above the cell's lowest level, and is then uncertain by about 0.1.", "definition": "A barrier is the step in energy that a carrier meets in passing from the first layer into the second, as the mean of the superlattice's two interfaces. For electrons it is the second layer's conduction edge less the first's, and for holes the first layer's valence edge less the second's.", "barriers_eV": {"HSE06": {"electrons": 0.467, "holes": -0.288}, "HSE06 with spin–orbit coupling": {"electrons": 0.467, "holes": -0.372}}, "alignment_as_calculated": "of type II, with electrons in the first layer and holes in the second, whose edges lie 0.25 eV apart", "first_layer": {"material": "Si0.6875Ge0.28125Sn0.03125", "cell": "one special quasirandom structure of 32 atoms", "unstrained_a_by_Vegards_law_A": 5.528, "mean_strain_in_plane_percent": 2.21, "strain_along_growth_axis_percent": -1.89, "mean_tensile_stress_in_plane_GPa": 3.7, "mean_bond_lengths_A": {"Ge–Ge": 2.464, "Ge–Sn": 2.583, "Si–Ge": 2.421, "Si–Si": 2.383, "Si–Sn": 2.549}, "band_gap_eV": {"HSE06": 0.633, "HSE06 with spin–orbit coupling": 0.62}, "HSE06_valleys_above_conduction_edge_eV": {"Δ": [0.4, 0.41, 0.0], "X": [0.47, 0.48, 0.16], "L": [0.71, 0.69, 0.7, 0.72], "Γ": [1.81]}, "splitting_of_top_two_valence_bands_from_its_parents_under_this_strain_eV": 0.248, "small_cells_own_highest_level_above_the_valence_edge_eV": -0.014, "structure_before_relaxing": {"cell_A": [[7.99, 0.0, 0.0], [0.0, 7.99, 0.0], [0.0, 0.0, 10.831]], "symbols": ["Ge", "Ge", "Ge", "Si", "Si", "Si", "Si", "Si", "Ge", "Si", "Si", "Si", "Si", "Ge", "Si", "Si", "Si", "Si", "Si", "Ge", "Si", "Si", "Si", "Si", "Ge", "Ge", "Si", "Ge", "Si", "Si", "Si", "Sn"], "positions_A": [[0.0, 0.0, 0.677], [1.998, 0.0, 2.031], [1.998, 1.998, 3.385], [0.0, 1.998, 4.739], [0.0, 0.0, 6.093], [1.998, 0.0, 7.447], [1.998, 1.998, 8.801], [0.0, 1.998, 10.154], [0.0, 3.995, 0.677], [1.998, 3.995, 2.031], [1.998, 5.993, 3.385], [0.0, 5.993, 4.739], [0.0, 3.995, 6.093], [1.998, 3.995, 7.447], [1.998, 5.993, 8.801], [0.0, 5.993, 10.154], [3.995, 0.0, 0.677], [5.993, 0.0, 2.031], [5.993, 1.998, 3.385], [3.995, 1.998, 4.739], [3.995, 0.0, 6.093], [5.993, 0.0, 7.447], [5.993, 1.998, 8.801], [3.995, 1.998, 10.154], [3.995, 3.995, 0.677], [5.993, 3.995, 2.031], [5.993, 5.993, 3.385], [3.995, 5.993, 4.739], [3.995, 3.995, 6.093], [5.993, 3.995, 7.447], [5.993, 5.993, 8.801], [3.995, 5.993, 10.154]]}, "structure_after_relaxing": {"cell_A": [[7.99, 0.0, 0.0], [0.0, 7.99, 0.0], [0.0, 0.0, 10.847]], "symbols": ["Ge", "Ge", "Ge", "Si", "Si", "Si", "Si", "Si", "Ge", "Si", "Si", "Si", "Si", "Ge", "Si", "Si", "Si", "Si", "Si", "Ge", "Si", "Si", "Si", "Si", "Ge", "Ge", "Si", "Ge", "Si", "Si", "Si", "Sn"], "positions_A": [[-0.033, -0.0, 0.642], [1.999, -0.004, 2.052], [1.954, 2.023, 3.436], [-0.03, 1.991, 4.778], [-0.002, 0.016, 6.083], [1.97, 0.015, 7.429], [1.995, 1.962, 8.818], [-0.002, 1.993, 10.121], [0.024, 3.997, 0.636], [1.973, 4.003, 2.07], [1.976, 5.973, 3.405], [-0.006, 6.0, 4.75], [-0.035, 3.98, 6.063], [1.974, 3.975, 7.433], [1.884, 6.024, 8.721], [-0.007, 5.998, 10.109], [4.029, 0.113, 0.757], [5.995, 0.021, 2.072], [6.035, 1.967, 3.429], [4.026, 1.994, 4.788], [3.995, -0.005, 6.153], [6.018, 0.011, 7.435], [5.997, 1.996, 8.798], [3.999, 1.969, 10.153], [3.971, 3.885, 0.748], [6.019, 3.977, 2.091], [6.013, 6.025, 3.4], [3.999, 5.995, 4.763], [4.027, 3.999, 6.133], [6.015, 3.981, 7.438], [6.108, 5.99, 8.7], [4.003, 6.02, 10.141]]}}, "second_layer": {"material": "Ge", "cell": "four atoms", "unstrained_a_by_Vegards_law_A": 5.65, "mean_strain_in_plane_percent": 0.0, "strain_along_growth_axis_percent": 0.0, "mean_tensile_stress_in_plane_GPa": -0.0, "mean_bond_lengths_A": {"Ge–Ge": 2.447}, "band_gap_eV": {"HSE06": 0.812, "HSE06 with spin–orbit coupling": 0.716}, "HSE06_valleys_above_conduction_edge_eV": {"L": [-0.0, -0.0, 0.0, 0.0], "Γ": [0.09], "Δ": [0.24, 0.24, 0.24], "X": [0.44, 0.44, 0.44]}, "r2SCAN_splitting_of_top_two_valence_bands_eV": 0.0, "structure_before_relaxing": {"cell_A": [[3.995, 0.0, 0.0], [0.0, 3.995, 0.0], [0.0, 0.0, 5.65]], "symbols": ["Ge", "Ge", "Ge", "Ge"], "positions_A": [[0.0, 0.0, 0.706], [1.998, 0.0, 2.119], [1.998, 1.998, 3.531], [0.0, 1.998, 4.944]]}, "structure_after_relaxing": {"cell_A": [[3.995, 0.0, 0.0], [0.0, 3.995, 0.0], [0.0, 0.0, 5.65]], "symbols": ["Ge", "Ge", "Ge", "Ge"], "positions_A": [[0.0, 0.0, 0.706], [1.998, 0.0, 2.119], [1.998, 1.998, 3.531], [0.0, 1.998, 4.944]]}}, "superlattice_before_relaxing": {"cell_A": [[7.99, 0.0, 0.0], [0.0, 7.99, 0.0], [0.0, 0.0, 33.22]], "symbols": ["Ge", "Ge", "Ge", "Si", "Si", "Si", "Si", "Si", "Ge", "Si", "Si", "Si", "Si", "Ge", "Si", "Si", "Si", "Si", "Si", "Ge", "Si", "Si", "Si", "Si", "Ge", "Ge", "Si", "Ge", "Si", "Si", "Si", "Sn", "Ge", "Ge", "Ge", "Si", "Ge", "Si", "Si", "Si", "Si", "Si", "Si", "Ge", "Ge", "Ge", "Si", "Ge", "Ge", "Ge", "Ge", "Ge", "Ge", "Ge", "Ge", "Ge", "Ge", "Ge", "Ge", "Ge", "Ge", "Ge", "Ge", "Ge", "Ge", "Ge", "Ge", "Ge", "Ge", "Ge", "Ge", "Ge", "Ge", "Ge", "Ge", "Ge", "Ge", "Ge", "Ge", "Ge", "Ge", "Ge", "Ge", "Ge", "Ge", "Ge", "Ge", "Ge", "Ge", "Ge", "Ge", "Ge", "Ge", "Ge", "Ge", "Ge"], "positions_A": [[7.958, 7.99, 0.642], [1.999, 7.987, 2.052], [1.954, 2.023, 3.436], [7.96, 1.991, 4.778], [7.988, 0.016, 6.083], [1.97, 0.015, 7.429], [1.995, 1.962, 8.818], [7.988, 1.993, 10.121], [0.024, 3.997, 0.636], [1.973, 4.003, 2.07], [1.976, 5.973, 3.405], [7.985, 6.0, 4.75], [7.956, 3.98, 6.063], [1.974, 3.975, 7.433], [1.884, 6.024, 8.721], [7.983, 5.998, 10.109], [4.029, 0.113, 0.757], [5.995, 0.021, 2.072], [6.035, 1.967, 3.429], [4.026, 1.994, 4.788], [3.995, 7.985, 6.153], [6.018, 0.011, 7.435], [5.997, 1.996, 8.798], [3.999, 1.969, 10.153], [3.971, 3.885, 0.748], [6.019, 3.977, 2.091], [6.013, 6.025, 3.4], [3.999, 5.995, 4.763], [4.027, 3.999, 6.133], [6.015, 3.981, 7.438], [6.108, 5.99, 8.7], [4.003, 6.02, 10.141], [7.958, 7.99, 11.489], [1.999, 7.987, 12.899], [1.954, 2.023, 14.283], [7.96, 1.991, 15.625], [0.024, 3.997, 11.483], [1.973, 4.003, 12.916], [1.976, 5.973, 14.252], [7.985, 6.0, 15.597], [4.029, 0.113, 11.603], [5.995, 0.021, 12.919], [6.035, 1.967, 14.276], [4.026, 1.994, 15.634], [3.971, 3.885, 11.595], [6.019, 3.977, 12.938], [6.013, 6.025, 14.247], [3.999, 5.995, 15.61], [7.99, 7.99, 16.976], [1.998, 7.99, 18.389], [1.998, 1.998, 19.801], [7.99, 1.998, 21.214], [7.99, 7.99, 22.626], [1.998, 7.99, 24.039], [1.998, 1.998, 25.451], [7.99, 1.998, 26.864], [7.99, 7.99, 28.276], [1.998, 7.99, 29.689], [1.998, 1.998, 31.101], [7.99, 1.998, 32.514], [7.99, 3.995, 16.976], [1.998, 3.995, 18.389], [1.998, 5.993, 19.801], [7.99, 5.993, 21.214], [7.99, 3.995, 22.626], [1.998, 3.995, 24.039], [1.998, 5.993, 25.451], [7.99, 5.993, 26.864], [7.99, 3.995, 28.276], [1.998, 3.995, 29.689], [1.998, 5.993, 31.101], [7.99, 5.993, 32.514], [3.995, 7.99, 16.976], [5.993, 7.99, 18.389], [5.993, 1.998, 19.801], [3.995, 1.998, 21.214], [3.995, 7.99, 22.626], [5.993, 7.99, 24.039], [5.993, 1.998, 25.451], [3.995, 1.998, 26.864], [3.995, 7.99, 28.276], [5.993, 7.99, 29.689], [5.993, 1.998, 31.101], [3.995, 1.998, 32.514], [3.995, 3.995, 16.976], [5.993, 3.995, 18.389], [5.993, 5.993, 19.801], [3.995, 5.993, 21.214], [3.995, 3.995, 22.626], [5.993, 3.995, 24.039], [5.993, 5.993, 25.451], [3.995, 5.993, 26.864], [3.995, 3.995, 28.276], [5.993, 3.995, 29.689], [5.993, 5.993, 31.101], [3.995, 5.993, 32.514]]}, "superlattice_after_relaxing": {"cell_A": [[7.99, 0.0, 0.0], [0.0, 7.99, 0.0], [0.0, 0.0, 33.22]], "symbols": ["Ge", "Ge", "Ge", "Si", "Si", "Si", "Si", "Si", "Ge", "Si", "Si", "Si", "Si", "Ge", "Si", "Si", "Si", "Si", "Si", "Ge", "Si", "Si", "Si", "Si", "Ge", "Ge", "Si", "Ge", "Si", "Si", "Si", "Sn", "Ge", "Ge", "Ge", "Si", "Ge", "Si", "Si", "Si", "Si", "Si", "Si", "Ge", "Ge", "Ge", "Si", "Ge", "Ge", "Ge", "Ge", "Ge", "Ge", "Ge", "Ge", "Ge", "Ge", "Ge", "Ge", "Ge", "Ge", "Ge", "Ge", "Ge", "Ge", "Ge", "Ge", "Ge", "Ge", "Ge", "Ge", "Ge", "Ge", "Ge", "Ge", "Ge", "Ge", "Ge", "Ge", "Ge", "Ge", "Ge", "Ge", "Ge", "Ge", "Ge", "Ge", "Ge", "Ge", "Ge", "Ge", "Ge", "Ge", "Ge", "Ge", "Ge"], "positions_A": [[7.961, 7.984, 0.699], [2.021, 7.957, 2.059], [1.986, 2.02, 3.417], [7.96, 1.988, 4.736], [7.988, 0.026, 6.074], [1.967, 0.019, 7.425], [1.995, 1.96, 8.813], [7.987, 1.992, 10.108], [0.025, 4.004, 0.703], [1.995, 4.028, 2.084], [1.976, 5.972, 3.439], [7.984, 6.0, 4.769], [7.955, 3.967, 6.051], [1.971, 3.969, 7.428], [1.881, 6.024, 8.71], [7.982, 5.998, 10.095], [4.025, -0.01, 0.712], [5.972, -0.007, 2.074], [6.004, 1.963, 3.409], [4.027, 1.991, 4.801], [3.995, 7.986, 6.163], [6.022, 0.015, 7.43], [5.997, 1.994, 8.792], [4.0, 1.967, 10.142], [3.973, 4.007, 0.716], [5.998, 4.0, 2.104], [6.014, 6.026, 3.43], [4.0, 5.996, 4.785], [4.028, 3.996, 6.141], [6.019, 3.974, 7.433], [6.111, 5.989, 8.687], [4.005, 6.021, 10.13], [7.955, 7.991, 11.471], [1.994, 7.991, 12.877], [1.939, 2.024, 14.271], [7.961, 1.993, 15.642], [0.024, 3.996, 11.461], [1.967, 3.999, 12.895], [1.973, 5.973, 14.216], [7.989, 5.999, 15.554], [4.032, 0.116, 11.593], [6.0, 0.026, 12.908], [6.046, 1.971, 14.272], [4.021, 2.0, 15.594], [3.971, 3.881, 11.582], [6.024, 3.974, 12.92], [6.015, 6.023, 14.221], [3.994, 5.992, 15.56], [7.991, 7.972, 16.962], [1.989, 7.985, 18.393], [1.989, 2.002, 19.793], [7.99, 1.998, 21.217], [7.992, 7.993, 22.634], [1.997, 7.993, 24.047], [1.997, 1.998, 25.46], [7.991, 2.001, 26.875], [7.989, 7.992, 28.285], [2.001, 7.992, 29.69], [2.008, 1.986, 31.119], [7.993, 1.998, 32.518], [7.977, 4.015, 16.952], [1.987, 4.003, 18.377], [1.993, 5.99, 19.806], [7.993, 5.994, 21.227], [7.99, 3.993, 22.633], [1.998, 3.993, 24.045], [1.997, 5.993, 25.458], [7.991, 5.99, 26.876], [7.995, 3.994, 28.299], [2.008, 3.995, 29.714], [2.007, 6.006, 31.113], [7.986, 5.994, 32.502], [3.991, 7.983, 16.991], [5.997, 7.977, 18.39], [5.999, 1.996, 19.794], [3.994, 1.999, 21.204], [3.993, 7.995, 22.629], [5.992, 7.992, 24.045], [5.994, 2.0, 25.459], [3.995, 1.998, 26.869], [3.999, 7.992, 28.281], [5.992, 7.995, 29.7], [5.986, 2.001, 31.121], [3.996, 1.97, 32.555], [4.006, 4.004, 16.994], [6.001, 4.01, 18.401], [5.995, 5.996, 19.821], [3.991, 5.993, 21.221], [3.994, 3.992, 22.628], [5.992, 3.994, 24.043], [5.993, 5.991, 25.458], [3.996, 5.993, 26.87], [3.992, 3.994, 28.282], [5.985, 3.991, 29.697], [5.987, 5.991, 31.101], [4.004, 6.022, 32.535]]}, "run_times": ["r²SCAN+rVV10 relaxation of a strained layer in VASP, 2 runs (4 to 32 atoms): 76 to 1,195 s each on 16 vCPUs (AMD EPYC, Intel Xeon).", "r²SCAN and HSE06 levels of a strained layer in VASP, 2 runs (4 to 32 atoms): 237 to 874 s each on 16 vCPUs (AMD EPYC, Intel Xeon).", "r²SCAN levels of a strained layer, without and with spin–orbit coupling, in VASP, 2 runs (4 to 32 atoms): 44 to 405 s each on 16 vCPUs (AMD EPYC, Intel Xeon).", "r²SCAN relaxation of the superlattice in VASP (96 atoms): 1,656 s on 60 vCPUs (AMD EPYC)."]}